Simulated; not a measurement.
{"formula": "Na3VB6O13", "space_group": "P2_12_12_1", "property": "relaxed structure and ground state", "method": {"name": "vdW-DF3-opt2", "program": "VASP 6.6.1", "in_general": "The crystal is relaxed with density functional theory in VASP, a plane-wave PAW code, using vdW-DF3-opt2, a nonlocal van der Waals functional, with spin. DFT starts from a learned potential's guess (PET-MAD or PET-OMat) where that lies near the starting structure, and from the starting structure too where the guess goes far. A few collinear magnetic orders are tried wherever a moment survives, and the relaxation keeps the starting symmetry unless such an order lowers it. All this is at 0 K, for perfectly ordered crystals, without zero-point energy, spin–orbit coupling or a Hubbard U. VASP gives the energies, forces and stresses, and our own optimiser moves the atoms and the cell, with the stress corrected for the finite cutoff."}, "values": {"volume_Å3_per_atom": 10.55, "density_g_per_cm3": 2.69, "formation_energy_eV_per_atom": -2.511, "band_gap_eV": 3.38, "least_direct_gap_eV": 3.38, "magnetic_order": "none"}, "structure": {"cell": {"a": 7.649, "b": 10.212, "c": 12.428}, "sites": [["Na", "4a", 0.1341, 0.0035, 0.0176], ["Na", "4a", 0.2329, 0.2898, 0.2655], ["Na", "4a", 0.2445, 0.7258, 0.2638], ["V", "4a", 0.0495, 0.9901, 0.7464], ["B", "4a", 0.0357, 0.6297, 0.079], ["B", "4a", 0.036, 0.3708, 0.0777], ["B", "4a", 0.0929, 0.0013, 0.2724], ["B", "4a", 0.1934, 0.2735, 0.5065], ["B", "4a", 0.1958, 0.7264, 0.5056], ["B", "4a", 0.2298, 0.5015, 0.9431], ["O", "4a", 0.0255, 0.8451, 0.8044], ["O", "4a", 0.0278, 0.1177, 0.3093], ["O", "4a", 0.0448, 0.1015, 0.8435], ["O", "4a", 0.0345, 0.8842, 0.3123], ["O", "4a", 0.1033, 0.8405, 0.4975], ["O", "4a", 0.1163, 0.5004, 0.0432], ["O", "4a", 0.1112, 0.1562, 0.4916], ["O", "4a", 0.1242, 0.5176, 0.8446], ["O", "4a", 0.1512, 0.3854, 0.4488], ["O", "4a", 0.1691, 0.7291, 0.0774], ["O", "4a", 0.1729, 0.2734, 0.081], ["O", "4a", 0.1705, 0.621, 0.4372], ["O", "4a", 0.2251, 0.0014, 0.1961]], "relaxed_in": "vdW-DF3-opt2", "starting_structure": "a measured one from the Crystallography Open Database", "before_relaxation": {"space_group": "P2_12_12_1", "cell": {"a": 7.736, "b": 10.188, "c": 12.57}, "sites": [["Na", "4a", 0.1306, 0.0018, 0.0246], ["Na", "4a", 0.2315, 0.2884, 0.2622], ["Na", "4a", 0.236, 0.721, 0.2615], ["V", "4a", 0.0479, 0.9927, 0.7483], ["B", "4a", 0.0315, 0.6298, 0.0751], ["B", "4a", 0.0324, 0.3701, 0.0746], ["B", "4a", 0.096, 0.0005, 0.2776], ["B", "4a", 0.1987, 0.2742, 0.5053], ["B", "4a", 0.1994, 0.726, 0.5051], ["B", "4a", 0.225, 0.5015, 0.9411], ["O", "4a", 0.0269, 0.8519, 0.8116], ["O", "4a", 0.0315, 0.117, 0.3147], ["O", "4a", 0.0365, 0.1083, 0.8386], ["O", "4a", 0.0358, 0.884, 0.3163], ["O", "4a", 0.108, 0.8393, 0.4981], ["O", "4a", 0.11, 0.4998, 0.0392], ["O", "4a", 0.1118, 0.1585, 0.4954], ["O", "4a", 0.124, 0.5103, 0.8428], ["O", "4a", 0.1614, 0.3841, 0.4459], ["O", "4a", 0.1652, 0.7283, 0.0754], ["O", "4a", 0.1669, 0.2728, 0.077], ["O", "4a", 0.1709, 0.6195, 0.4392], ["O", "4a", 0.2247, 0.0007, 0.2017]]}}, "measured": ["The calculation began from the structure of COD 4502270 (Fan et al., Crystal Growth & Design, 2009, doi:10.1021/cg900877h)."], "notes_on_the_results": {"notes": ["Relaxed Na₃VB₆O₁₃: space group P2_12_12_1, 92 atoms in the primitive cell, 10.55 Å³ per atom, 2.69 g/cm³", "Neighbours: Na1 has 9 O at 2.33 to 3.21 Å [3 more O at 3.77 to 3.86 Å]. Na2 has 7 O (6 at 2.34 to 2.56 and 1 at 2.96 Å) [1 more O at 3.07 Å]. Na3 has 8 O at 2.36 to 2.94 Å [1 more O at 3.31 Å]. V has 4 O (2 at 1.66, 1 at 1.77 and 1 at 1.84 Å) [VO₄ tetrahedron, uneven bonds, angles 104 to 119°]. B1, B2 and B6 have 4 O at 1.44 to 1.52 Å. B3, B4 and B5 have 3 O at 1.36 to 1.39 Å. O1 and O3 have 1 V at 1.66 Å and 3 Na (2 at 2.36 to 2.59 and 1 at 2.96 to 3.21 Å). O2, O4, O9 and O12 have 2 B at 1.37 to 1.48 Å (121 to 124° apart) and 2 Na at 2.36 to 2.68 Å. O5 and O7 have 2 B at 1.36 to 1.45 Å (127 to 128° apart) and 1 Na at 2.56 to 2.58 Å. O6 has 3 B at 1.52 Å. O8 and O13 have 1 B at 1.39 to 1.48 Å, 1 V at 1.77 to 1.84 Å (B–O–V 117 to 158°) and 2 Na (1 at 2.33 to 2.46 and 1 at 2.86 to 2.94 Å). O10 and O11 have 2 B at 1.37 to 1.44 Å (121 to 123° apart) and 2 Na (1 at 2.34 to 2.39 and 1 at 2.88 to 2.91 Å). The shortest Na–B distance is 2.90 Å, Na–V 3.21 Å and Na–Na 3.73 Å.", "DFT ends in this structure both from the starting structure and from a learned potential's guess.", "Formation energy: −2.511 eV per atom, from bcc Na (space group Im-3m), bcc V (space group Im-3m), α-rhombohedral B (space group R-3m) and O₂ molecules.", "Magnetism: no moments survive from a start with parallel spins.", "Band gap (vdW-DF3-opt2): 3.38 eV, direct, at Γ."]}, "run_times": {"this_calculation": ["The learned potential PET-OMat, first guess at the structure, which DFT may not use (92 atoms): 46 s on 4 vCPUs (AMD EPYC).", "VASP, vdW-DF3-opt2 single point, 3 runs (92 atoms): from 12 min (8 k-points, spin-polarised, light settings) to 26 min (24 k-points) on 32 vCPUs, summing to 52 min.", "The learned potential PET-OMat, finite-difference Hessian to precondition DFT's relaxation, 2 runs (92 atoms): 42 to 45 s each on 4 vCPUs (AMD EPYC).", "VASP, vdW-DF3-opt2 relaxation, 2 runs (92 atoms): 32 min (4 k-points, 6 steps) and 50 min (8 k-points, 7 steps) on 32 vCPUs (AMD EPYC).", "VASP, vdW-DF3-opt2 single point with band energies (92 atoms, 12 k-points, bands at 49 k-points): 90 min on 32 vCPUs (AMD EPYC).", "Together these used 119 vCPU-hours."]}}